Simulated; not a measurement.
{"formula": "Au4In3Sn3", "space_group": "Cm", "property": "Mössbauer parameters", "of": {"nucleus": "119Sn"}, "method": {"name": "r²SCAN", "program": "dft", "known_error": "In our tests its isomer shifts missed 27 measured ones by 0.12 mm/s on average, and its splittings were typically a quarter off, and too large for tin(II)."}, "notes": ["The parameters are for atoms at rest. Velocities are for the γ ray of 23.87 keV. The splitting has the sign of eQVzz, for the excited level's tabulated quadrupole moment Q of −132 mb (Stone, IAEA, INDC(NDS)-0833, 2021). A site's number counts its element's sites in the structure's order.", "The isomer shift is against CaSnO₃ or SnO₂, from the density at the nucleus by a straight line that is fitted to the measured shifts of 27 sites. How well it ranks similar crystals hasn't been tested.", "Spin–orbit coupling is left out, which can move the gradients at and beside Au, In and Sn. In our tests it moved some heavy elements' by next to nothing, and Bi's in Bi₂Se₃ by over half."], "values": {"sites": {"Sn1": {"isomer_shift_mm_per_s": 2.34, "quadrupole_splitting_mm_per_s": -0.17, "Vzz_1e21_V_per_m2": 2.1, "asymmetry": 0.14, "Vzz_axis": "towards a neighbouring Au"}, "Sn2": {"isomer_shift_mm_per_s": 2.55, "quadrupole_splitting_mm_per_s": -0.62, "Vzz_1e21_V_per_m2": 7.48, "asymmetry": 0.01, "Vzz_axis": "along c"}, "Sn3": {"isomer_shift_mm_per_s": 2.49, "quadrupole_splitting_mm_per_s": -0.57, "Vzz_1e21_V_per_m2": 6.9, "asymmetry": 0.03, "Vzz_axis": "along c"}}, "mean_isomer_shift_mm_per_s": 2.46}, "structure": {"cell": {"a": 7.877, "b": 4.513, "c": 13.292, "beta": 89.98}, "sites": [["Au", "2a", 0, 0, 0], ["Au", "2a", 0.0007, 0, 0.2145], ["Au", "2a", 0.3341, 0, 0.5017], ["Au", "2a", 0.3356, 0, 0.7143], ["In", "2a", 0.333, 0, 0.2889], ["In", "2a", 1.0021, 0, 0.4282], ["In", "2a", 1.0031, 0, 0.7846], ["Sn", "2a", 0.3327, 0, 0.927], ["Sn", "2a", 0.6684, 0, 0.1153], ["Sn", "2a", 0.6669, 0, 0.6059]], "relaxed_in": "r²SCAN", "starting_structure": "a calculated one from the Materials Project"}, "ground_state": {"method": "r²SCAN", "program": "dft", "energy_above_hull_meV_per_atom": 10, "magnetic_order": "none"}, "notes_on_the_results": {"notes": ["At Sn1, a coarser mesh of k-points changes the quadrupole splitting by 0.01 mm/s.", "By Löwdin's projections, Sn1's valence shell holds 1.58 s and 2.58 p electrons, of which the p orbital along the axis of Vzz holds 0.85 electrons, and the two across it 0.87 each on average; Sn2's valence shell holds 1.68 s and 2.57 p electrons, of which the p orbital along the axis of Vzz holds 0.77 electrons, and the two across it 0.90 each on average; Sn3's valence shell holds 1.64 s and 2.59 p electrons, of which the p orbital along the axis of Vzz holds 0.77 electrons, and the two across it 0.91 each on average. These counts move charge from anions to cations, so they compare only between sites with like neighbours, and to about 0.03 electron. In our tests an imbalance of under 0.2 electron followed the gradient poorly. In a few test crystals an s electron was worth about +3.6 mm/s of shift, and a p electron −0.4.", "The remaining notes are on the crystal's structure and ground state.", "The crystal's structure is within 0.1 Å of space group P3m1."]}, "run_times": {"this_property": ["r²SCAN single point with electric field gradients, 2 runs (10 atoms): 31 s (810 k-points) and 44 s (1,728 k-points) on 16 vCPUs (AMD EPYC).", "r²SCAN single point (10 atoms, 384 k-points): 46 s on 16 vCPUs (Intel Xeon).", "Together these used 32 vCPU-minutes."]}}